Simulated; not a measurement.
{"formula": "K3Cu2NiF9", "space_group": "P-3m1", "property": "relaxed structure and formation energy", "method": {"name": "r²SCAN+U (U = 2.4 eV on Ni)", "program": "dft", "known_error": "On oxides and halides with a U in our tests, it missed measured formation enthalpies by 0.03 eV per atom and volumes by 1% on average. Its competing phases and elements may have used any of our builds. Put on one zero, their energies agreed within 0.13 meV per atom in nine of ten, but about one magnetic run in fifty ended in another state."}, "notes": ["A learned potential took the relaxation's first steps, and DFT finished it. No distortion of lower symmetry was looked for, except any that an order of spins or orbitals brings, so the crystal may be unstable against one.", "The hull is built from a list of measured and predicted phases of these elements, in the same method. Most of those were relaxed by a learned potential and then loosely by DFT, which in a few left the potential's cell as it was.", "The energies of the metals with a U, and of O₂, F₂ and Cl₂, each have a shift that is fitted to measured formation enthalpies.", "In our tests on fluorides of Cr and Co, the method favoured the metal's higher valence by about 0.2 eV per metal atom, which bears on the energy above the hull.", "A label such as K1 counts that element's sites, in the structure's order.", "The formation energy is relative to bcc K, fcc Cu, Ni's fitted energy and F₂'s fitted energy.", "Our list of phases has no other structure of this formula, so none was compared.", "r²SCAN+U can choose the wrong magnetic order, or give one to a crystal that really has none."], "caution": "Some of these results are doubtful; see the notes after them.", "values": {"formation_energy_eV_per_atom": -2.473, "energy_above_hull_meV_per_atom": 20, "band_gap_eV": 0.0, "states_at_fermi_level_per_eV_per_atom": 0.1, "unenhanced_sommerfeld_coefficient_mJ_per_K2_per_mol_of_atoms": 0.23, "density_g_per_cm3": 4.08, "volume_Å3_per_atom": 12.88, "magnetic_order": "ferrimagnetic", "kind_of_order_is_decided_in_this_method": true, "net_moment_μB_per_formula_unit": 0.0, "dimensions_of_bonding": 3, "is_polar": false, "nearest_neighbours_Å": {"Cu–F": 2.0, "Ni–F": 2.0, "K–F": 2.83}, "neighbours": {"K1": "12 F at 2.83 Å [KF₁₂ cuboctahedron]", "K2": "12 F (9 at 2.83 and 3 at 2.84 Å) [KF₁₂ cuboctahedron]", "Cu": "6 F (3 at 2.00 and 3 at 2.02 Å) [CuF₆ octahedron]", "Ni": "6 F at 2.00 Å [NiF₆ octahedron]", "F1": "2 Cu at 2.00 Å (180° apart) and 4 K (2 at 2.83 and 2 at 2.84 Å)", "F2": "1 Ni at 2.00 Å, 1 Cu at 2.02 Å (Ni–F–Cu 180°) and 4 K at 2.83 Å"}, "shortest_distances_of_other_pairs_Å": {"K–Ni": 3.47, "K–Cu": 3.47, "K–K": 3.99, "Cu–Cu": 3.99}, "lowest_mixture_of_other_formulas": [{"formula": "KCuF3", "space_group": "I4/mcm", "share_of_atoms": 0.667, "formation_energy_eV_per_atom": -2.403, "structure_is_from": "the Materials Project"}, {"formula": "KNiF3", "space_group": "Pm-3m", "share_of_atoms": 0.333, "formation_energy_eV_per_atom": -2.675, "structure_is_from": "the Materials Project"}], "energy_above_that_mixture_meV_per_atom": 20}, "structure": {"cell": {"a": 5.669, "c": 6.94}, "sites": [["K", "1a", 0, 0, 0], ["K", "2d", "1/3", "2/3", 0.3351], ["Cu", "2d", "1/3", "2/3", 0.8351], ["Ni", "1b", 0, 0, 0.5], ["F", "3e", 0.5, 0, 0], ["F", "6i", 0.1659, 0.8341, 0.6666]], "relaxed_in": "r²SCAN+U (U = 2.4 eV on Ni)", "before_relaxation": {"source": "a calculated one from the Alexandria database", "space_group": "P-3m1", "cell": {"a": 5.762, "c": 7.056}, "sites": [["K", "1a", 0, 0, 0], ["K", "2d", "1/3", "2/3", 0.3366], ["Cu", "2d", "1/3", "2/3", 0.8357], ["Ni", "1b", 0, 0, 0.5], ["F", "3e", 0.5, 0, 0], ["F", "6i", 0.1658, 0.8342, 0.6672]]}}, "notes_on_the_results": {"notes": ["The states at the Fermi level are averaged over about 0.1 eV. Its bands overlap so little that this average may be what gives it most of them, so they and the Sommerfeld coefficient are only rough.", "Through its 6 F, Cu shares corners with 3 Cu (Cu–F–Cu 180°) and 3 Ni. Through its 6 F, Ni shares corners with 6 Cu. That count leaves out K.", "The Cu ions lie on a symmetry axis and, by a rough count from the net moment, may have their d level partly filled, and no run started from a Jahn–Teller distortion that alternates from ion to ion. So r²SCAN+U could have missed a gap that needs such a distortion, or an order of the orbitals or charges.", "Occupations of the d shells' natural orbitals, out of 1 for each spin, with U = 2.4 eV on Ni: Ni, majority 1.00 × 3, 0.99 × 2 and minority 1.00 × 3, 0.11 × 2.", "The electrons with a U may settle in several states, and this is the lowest that a search found in this cell.", "It has no gap, as the valence and conduction bands overlap, by at least 0.19 eV.", "The crystal comes out as a metal with its U, which suits insulators: a U favours moments, and an order of charges or orbitals that would open a gap can be missed."]}, "run_times": {"relaxation_and_ground_state": ["The learned potential PET-OMat, first guess at the structure, which DFT may not use (15 atoms): 6 s on 4 vCPUs (AMD EPYC).", "r²SCAN+U single point, 7 runs (15 atoms): from 12 s (36 k-points, spin-polarised, light settings) to 24 s (144 k-points, spin-polarised, light settings) on 4 vCPUs (Intel Xeon), summing to 2.1 min.", "r²SCAN+U single point, 9 runs (spin-polarised): from 7 s to 28 s (both of those: 30 atoms, 72 k-points, light settings) on 16 vCPUs, summing to 2.2 min.", "r²SCAN+U search for the lowest filling of the orbitals, 2 runs (15 atoms, 18 k-points, spin-polarised, light settings): 14 to 23 s each on 4 vCPUs (Intel Xeon).", "r²SCAN+U relaxation, 2 runs (15 atoms, spin-polarised, 5 steps): 8 s (243 k-points) and 19 s (5×5×5 k-mesh) on 16 vCPUs.", "r²SCAN+U single point (15 atoms, 144 k-points, spin-polarised, light settings): 70 s on 4 vCPUs (Intel Xeon).", "r²SCAN+U single point with band energies, 3 runs (15 atoms, 525 k-points, spin-polarised): from 21 s (bands at 395 k-points) to 56 s (bands at 131 k-points) on 16 vCPUs, summing to 1.7 min.", "Together these used 86 vCPU-minutes."]}}